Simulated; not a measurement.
{"step": "Al(CH2CHCH2)(N(CH3)2)2* → Al(N(CH3)2)2* + CH2CHCH2*", "face": "Ni₂Al₃(10-11)", "about": "Part of a network of reactions for the thermal atomic layer deposition of Ni2Al3 on itself. The slab was cut from the crystal at rev-vdW-DF2's lattice (a = 4.023, c = 4.895 Å), and is 8.5 Å thick, with its lowest 56% of atoms held and Al outermost. In rev-vdW-DF2 it had the lowest surface energy of 27 endings of 9 low-index faces that aren't polar, each in its smallest cell, at chemical potentials midway between those of the film's equilibria with its two neighbouring solids. In rev-vdW-DF2's tests of this slab with Cl, CO and an adatom, a finer k-mesh than the energies' moved an energy of adsorption by up to 0.01 eV (0.9%), a wider cell (where the site was the same) by 0.01 eV (0.9%), and more held layers by 0.04 eV (2.9%), where the percentages are of those energies' mean size.", "method": "Plane-wave PAW DFT in our DFT code. rev-vdW-DF2 made the structures and vibrations, from starts that learned potentials proposed, and r²SCAN+rVV10, optB88-vdW and RPBE are single points on those structures. optB88-vdW is close kin to rev-vdW-DF2, so their agreement shows little, and RPBE has no dispersion, so it binds large fragments too weakly. A star marks what is adsorbed. Each fragment is alone in its cell on a clean face, where a film that grows is crowded and rough. Energies are electronic, with no zero-point energy unless they say so. The slab is Al96Ni48, with its lowest 80 atoms held, in a cell of 1.93 nm² by 25 Å, with a dipole correction. Its k-mesh is 2×2 shifted for structures and 3×3 for energies, which are extrapolated from a Gaussian smearing of 0.2 eV. Each energy had a search for lower electronic states. rev-vdW-DF2's also tested for a magnet, and the other methods have spin only where it found one. Wavenumbers are with the slab held still, so by the reduced mass the stretch of a bond to one of its atoms is too low, by up to about half where that atom is much the lighter. Reactants and products are each at their lowest found, and apart, from runs that aren't among those timed here. Free molecules and solids were relaxed in rev-vdW-DF2 too, in cells and meshes of their own, and each method has one cutoff for them and the slab. Atoms count as bonded within 1.22 times the sum of their covalent radii plus 0.1 Å, and hollows of different stacking aren't told apart.", "search": "The learned potential PET-MAD began 32 scans, and refined the lowest, which it also tried at 24 other places. Another learned potential climbed from 32 copies of the lowest tops. A second search began from a low pose of Al(CH2CHCH2)(N(CH3)2)2* that DFT had relaxed. DFT tried 3 of the lowest paths, and a lower one may exist. Moves between sites and conformers are taken to be faster than the step. One calculator jumped between all these structures, which is the likely cause of any warning on its trajectory's energy.", "known_errors": ["Against 15 barriers of small molecules on Ru, Rh, Ir and NiAl, derived from measurements (three are those of functionals that match molecular beams, one of them RPBE), the mean absolute error was 0.41 eV (46% of the mean size) in rev-vdW-DF2, 0.50 (55%) in r²SCAN+rVV10, 0.35 (39%) in optB88-vdW and 0.16 (18%) in RPBE. On average rev-vdW-DF2 put the 7 from the gas 0.56 eV (77%) too low, the 5 splittings on the surface 0.29 eV (31%) too low and the 3 recombinations 0.28 eV (22%) too high. In rev-vdW-DF2, 29 differences between them of over 0.2 eV (0.87 on average) were 58% off, and 86% had the right sign. So rev-vdW-DF2 missed our pass mark (0.2 eV and 25%, with differences under 50% off and 85% right in sign). RPBE met it. Trends between faces are barely tested. No measured case had a halogen, a precursor or a large ligand, or was on Mo or a silicide.", "In all 26 whole reactions that were checked against tabulated enthalpies (of metal halides, carbonyls and RuO₄), all four methods put the way from the gaseous precursor to the film too far uphill, by a mean 1.6 to 1.9 eV a molecule (47% to 57% of the mean size). Their spread doesn't show this error, and how it's shared among the steps is unknown.", "A random 162 steps were searched again on PET-MAD alone, about three times as hard and from another seed. In rev-vdW-DF2 its top was over 0.1 eV lower (about 14% of a typical barrier) in 24, and that much higher in 11. Only 10 of the lower ones were converged saddles that lead to the products, and those were at most 0.5 eV lower.", "As a test of the program alone, VASP made r²SCAN+rVV10 single points on the same structures for 1099 steps of smaller fragments without spin. Its barriers differed from our DFT code's by a mean 0.004 eV (0.6% of their mean size), and by at most 0.03."], "outcome": "The top is a saddle that was converged on DFT's forces, with a negative curvature along its mode. DFT relaxations from its two sides gave the structures before and after it. Those could stop at 0.05 eV/Å, so either may be a shelf and no true minimum.", "top_above_the_reactants_eV": {"rev-vdW-DF2": 0.64, "r²SCAN+rVV10": 0.69, "optB88-vdW": 0.62, "RPBE": 0.39, "range": "0.30 eV, 51% of their mean size (0.07 eV without RPBE)"}, "top_above_the_free_molecule_eV": {"rev-vdW-DF2": -2.79, "r²SCAN+rVV10": -3.02, "optB88-vdW": -2.85, "RPBE": -1.06, "range": "1.96 eV, 81% of their mean size (0.23 eV without RPBE)", "signs": "agree"}, "reaction_energy_eV": {"rev-vdW-DF2": -0.43, "r²SCAN+rVV10": -0.37, "optB88-vdW": -0.42, "RPBE": -0.63, "range": "0.26 eV, 56% of their mean size (0.06 eV without RPBE)", "signs": "agree"}, "rates": {"about": "By transition-state theory, at kT/h over the highest in free energy of the top and the two sides, with no tunnelling, diffusion or count of equivalent paths. Where two fragments meet, a constant is per site, and is to be multiplied by both coverages. The adsorbate's atoms vibrate harmonically on a rigid slab, with imaginary modes and those under 50 cm⁻¹ raised to that, which understates the entropy of what is loosely bound.", "°C": [200, 300, 400], "forward": {"rev-vdW-DF2_zero_point_change_to_the_top_eV": 0.0, "rev-vdW-DF2_prefactor_over_the_top_at_300_°C_per_s": "4.2e+13", "log10_rate_constant_per_s": {"rev-vdW-DF2": [6.8, 8.0, 8.9], "r²SCAN+rVV10": [6.1, 7.5, 8.5], "optB88-vdW": [6.9, 8.2, 9.0], "RPBE": [9.4, 10.2, 10.8], "range": [3.3, 2.7, 2.3], "range_without_RPBE": [0.8, 0.7, 0.5]}}, "backward": {"rev-vdW-DF2_zero_point_change_to_the_top_eV": 0.02, "rev-vdW-DF2_prefactor_over_the_top_at_300_°C_per_s": "4.6e+13", "log10_rate_constant_per_s": {"rev-vdW-DF2": [2.0, 4.1, 5.6], "r²SCAN+rVV10": [2.1, 4.1, 5.6], "optB88-vdW": [2.3, 4.3, 5.8], "RPBE": [2.5, 4.5, 5.9], "range": [0.5, 0.4, 0.3], "range_without_RPBE": [0.3, 0.2, 0.2]}}, "from_the_gas": {"about": "Of an ideal gas that is trapped at every collision, and then either leaves or takes this step, on 15 sites a nm².", "collisions_per_site_and_s_at_10_Pa": [6500.0, 5900.0, 5400.0], "log10_chance_per_collision": {"rev-vdW-DF2": [0.0, 0.0, 0.0], "r²SCAN+rVV10": [0.0, 0.0, 0.0], "optB88-vdW": [0.0, 0.0, 0.0], "RPBE": [0.0, -0.1, -0.7], "range": [0.0, 0.1, 0.7], "range_without_RPBE": [0.0, 0.0, 0.0]}}}, "in_rev-vdW-DF2": {"apart": {"Al(CH2CHCH2)(N(CH3)2)2*": "Al to 4 Al; C to 1 Al (×2); N to 1 Al (×2)", "Al(N(CH3)2)2*": "Al to 3 Al and 1 Ni; N to 1 Al (×2)", "CH2CHCH2*": "C to 1 Al (×3)"}, "along_the_path": {"before": {"eV_against_the_top_on_the_structures_mesh": -0.31, "parting_Al1–C2_Å": 2.11, "bonded": "Al to 3 Al; C to 1 Al; N to 1 Al (×2)"}, "top": {"eV_against_the_top_on_the_structures_mesh": 0.0, "parting_Al1–C2_Å": 3.17, "bonded": "Al to 4 Al; C to 1 Al; N to 1 Al (×2)"}, "after": {"eV_against_the_top_on_the_structures_mesh": -0.07, "parting_Al1–C2_Å": 4.35, "bonded": "Al to 4 Al; C to 1 Al; N to 1 Al (×2)"}}, "at_the_top": {"bonds_to_the_slab_Å": {"Al1–Al(s)": [2.48, 2.66, 2.73, 3.1], "C7–Al(s)": [2.09], "N14–Al(s)": [2.12], "N23–Al(s)": [2.11]}, "own_bonds_Å": {"C2–C5": 1.35, "C5–C7": 1.47, "Al1–N14": 1.95, "C10–N14": 1.48, "N14–C15": 1.48, "Al1–N23": 1.96, "C19–N23": 1.48, "N23–C24": 1.48}, "bader_charge_e": -1.74, "bader_charges_e": {"Al1": 0.84, "C2": -0.14, "C5": -0.02, "C7": -0.56, "C10": 0.29, "N14": -1.5, "C15": 0.28, "C19": 0.29, "N23": -1.51, "C24": 0.29}, "work_function_eV": {"clean": 3.88, "with_it": 3.37}, "largest_move_of_a_slab_atom_Å": 0.37, "wavenumbers_cm-1": "42i 72 83 87 90 108 129 154 163 176 179 189 207 229 244 248 252 258 270 318 333 354 375 387 403 437 492 548 650 676 798 884 890 924 963 987 1012 1013 1014 1070 1074 1096 1099 1126 1131 1175 1201 1202 1285 1375 1378 1380 1402 1404 1409 1415 1420 1432 1435 1436 1439 1450 1453 1576 2878 2886 2892 2896 2906 2933 2942 2948 2949 2971 2976 2979 2987 2995 3026 3050 3129", "structure_Å": "Al1 0.00 0.00 1.89; C2 1.72 1.73 3.91; H3 1.99 0.74 4.29; H4 0.85 2.21 4.37; C5 2.51 2.42 3.06; H6 2.19 3.44 2.81; C7 3.72 1.97 2.36; H8 4.49 2.76 2.38; H9 4.16 1.05 2.78; C10 -2.73 -0.39 2.99; H11 -2.44 -0.52 4.05; H12 -2.70 -1.37 2.49; H13 -3.77 -0.01 2.97; N14 -1.82 0.56 2.32; C15 -1.91 1.87 2.99; H16 -2.93 2.29 2.89; H17 -1.68 1.78 4.07; H18 -1.19 2.58 2.54; C19 2.44 -1.43 2.85; H20 3.05 -2.32 2.63; H21 2.94 -0.54 2.44; H22 2.37 -1.32 3.95; N23 1.10 -1.58 2.25; C24 0.45 -2.76 2.86; H25 0.34 -2.61 3.95; H26 -0.54 -2.93 2.42; H27 1.06 -3.67 2.71; Al(s) 0.80 1.30 -0.06; Al(s) -1.39 -1.93 -0.10; Al(s) -2.04 0.68 0.21; Al(s) 1.25 -1.57 0.14; Al(s) 3.49 1.78 0.28"}}, "notes": ["Whatever has over nine atoms other than H is in a wider cell than the rest. Each energy is taken against its own cell's clean slab.", "No barrier was sought between the gas and its adsorbed state."], "run_times": ["a search for a fragment's poses with the learned potential PET-MAD (171 atoms): 2,277 s on 16 vCPUs (Intel Xeon).", "a search for a step's saddles with the learned potential PET-MAD, 2 runs (171 atoms): 3,682 to 5,377 s each on 16 vCPUs (AMD EPYC, Intel Xeon).", "rev-vdW-DF2 search for a saddle and its ends in our DFT code, with the learned potential PET-MAD choosing the steps, 3 runs (171 atoms): 639 to 1,174 s each on 16 vCPUs (AMD EPYC).", "rev-vdW-DF2 relaxation of a slab in our DFT code (144 atoms): 128 s on 16 vCPUs (Intel Xeon).", "rev-vdW-DF2 single point on a slab in our DFT code, with a search for lower electronic states, 3 runs (144 to 171 atoms): 90 to 1,923 s each on 16 vCPUs (Intel Xeon).", "r²SCAN+rVV10 single point on a slab in our DFT code, with a search for lower electronic states, 2 runs (144 to 171 atoms): 366 to 513 s each on 16 vCPUs (Intel Xeon).", "optB88-vdW single point on a slab in our DFT code, with a search for lower electronic states, 2 runs (144 to 171 atoms): 128 to 227 s each on 16 vCPUs (AMD EPYC, Intel Xeon).", "RPBE single point on a slab in our DFT code, with a search for lower electronic states, 2 runs (144 to 171 atoms): 75 to 79 s each on 16 vCPUs (AMD EPYC).", "searches for saddles and their ends with a learned potential, and not DFT (171 atoms): 16 s on one shared H100.", "rev-vdW-DF2 force constants of an adsorbate by finite differences in our DFT code, 5 runs (171 atoms): 907 to 2,675 s each on 16 vCPUs (AMD EPYC, Intel Xeon)."]}